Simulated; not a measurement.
{"formula": "Fe", "space_group": "Im-3m", "property": "the elastic constants, and the bulk, shear and Young's moduli", "method": {"name": "small strains, starting from the crystal as relaxed in BLYP", "program": "our DFT code", "run_in": "BLYP", "as_run": ["Our DFT code strained the relaxed crystal, in BLYP."], "in_general": "The cell is strained slightly along each independent direction, its atoms are relaxed, and the elastic constants are read from the stresses, in the ground state's own method and magnetic order. The moduli are Hill's means for a dense polycrystal at 0 K. They say how a perfect crystal gives at first, and nothing of when it yields or breaks. Our DFT code, VASP or ABINIT gives the forces and stresses, and our own scripts fit the constants to them. Outside our DFT code they also relax the atoms, and they correct VASP's stress for its cutoff."}, "notes": ["Our DFT code strained the relaxed crystal, in BLYP."], "values": {"bulk_modulus_in_GPa": 169, "shear_modulus_in_GPa": 64, "Young's_modulus_in_GPa": 171}, "structure": {"cell": {"a": 2.873}, "sites": [["Fe", "2a", 0, 0, 0]], "relaxed_in": "BLYP", "starting_structure": "a measured one from the Crystallography Open Database"}, "notes_on_the_results": {"notes": ["Elastic constants in GPa (atoms relaxed under strains of about 2%): C₁₁ = 240, C₁₂ = 133, C₄₄ = 72.6.", "A polycrystal, by Hill's mean: bulk modulus 169 GPa, shear modulus 64.3 GPa, Young's modulus 171 GPa, Poisson's ratio 0.33."]}, "run_times": {"this_calculation": ["Our DFT code, BLYP relaxation in a fixed cell for the elastic constants, 2 runs (1 atom, 33×33×33 k-mesh, spin-polarised, 1 step): 12 to 35 s each on 16 vCPUs (AMD EPYC).", "Our DFT code, BLYP relaxation in a fixed cell for the elastic constants (1 atom, 33×33×33 k-mesh, spin-polarised, 1 step): 9 s on 4 vCPUs (AMD EPYC).", "Together these used 13 vCPU-minutes."]}}